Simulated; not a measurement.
{"formula": "Rb3Mg2SnBr9", "space_group": "P-3m1", "property": "effective masses", "method": {"name": "r²SCAN+rVV10 without spin–orbit coupling or phonons, as the bare bands' conductivity masses, averaged over each edge's carriers at 300 K", "program": "The DFT code and BoltzTraP2 26.3.1", "known_error": "In our tests against HSE06 with spin–orbit coupling, r²SCAN's mean masses were 8% off for the electrons of 12 semiconductors and 13% off for the holes of nine, which were mostly too light."}, "notes": ["A carrier's mass is the harmonic mean over directions.", "The distance to the next band is the least at one k-point, among the states within 0.1 eV of the edge.", "Spin–orbit coupling on its heavy atoms can change the masses markedly.", "The remaining notes are on the crystal's structure and ground state.", "The gap of a halide in r²SCAN+rVV10 is typically 25 to 35% too narrow, by our tests."], "values": {"electron_mass_mₑ": 0.35, "electron_masses_by_direction_mₑ": {"in the ab plane": 0.31, "along c": 0.45}, "electron_density_of_states_mass_mₑ": 0.34, "effective_density_of_conduction_states_at_300_K_per_cm3": 5e+18, "conduction_bottom_at": "A", "distance_to_the_next_conduction_band_eV": 0.78, "hole_mass_mₑ": 1.6, "hole_masses_by_direction_mₑ": {"in the ab plane": 1.1, "along c": 11}, "hole_density_of_states_mass_mₑ": 3.6, "effective_density_of_valence_states_at_300_K_per_cm3": 1.7e+20, "valence_top_at": "H", "distance_to_the_next_valence_band_eV": 0.95}, "structure": {"cell": {"a": 7.687, "c": 9.498}, "sites": [["Rb", "1a", 0, 0, 0], ["Rb", "2d", "1/3", "2/3", 0.3289], ["Mg", "2d", "1/3", "2/3", 0.8453], ["Sn", "1b", 0, 0, 0.5], ["Br", "3e", 0.5, 0, 0], ["Br", "6i", 0.1737, 0.8263, 0.6805]], "relaxed_in": "r²SCAN+rVV10", "starting_structure": "a calculated one from the Alexandria database"}, "ground_state": {"method": "r²SCAN+rVV10", "program": "dft", "energy_above_hull_meV_per_atom": 44, "magnetic_order": "none"}, "run_times": {"this_property": ["r²SCAN+rVV10 single point with band energies, 6 runs (15 atoms, 18 k-points): from 9 s (bands at 258 k-points) to 31 s (bands at 320 k-points) on 16 vCPUs, summing to 1.7 min.", "BoltzTraP2, band interpolation and Boltzmann transport (15 atoms, 2 bands, 410 irreducible k-points): 6 s on 4 vCPUs (AMD EPYC).", "Together these used 28 vCPU-minutes."]}}